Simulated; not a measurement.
{"reaction": "Hf(OEt)4 → HfH(OEt)3 + MeCHO", "what": "β-Hydride elimination from OEt in tetraethoxohafnium, in the gas", "ligands": {"OEt": "ethoxo"}, "about": "Each species is calculated as one uncharged molecule in vacuum, in its lowest form found, whatever its form in a real solid, liquid or vapour. Molecules are chosen to fill series, and some have never been made.", "series": ["β-Hydride elimination from OEt in M(OEt)4, in the gas", "β-Hydride elimination from X in HfX4, in the gas", "β-Hydride elimination from OEt in Hf(OEt)Z3, in the gas"], "method": {"program": "The DFT code, in Gaussian basis sets, with all electrons and scalar relativity (X2C).", "structures": "Shapes, conformers and spins were searched with the learned potential OrbMol-v2. The lowest few of each spin were then relaxed in PBE0-D3(BJ), which also gave the harmonic vibrations. That used x2c-TZVPPall on C and H, and the energies' basis on other atoms.", "energies": "Single points on those structures, each with a search for lower electronic states, in x2c-TZVPPall (quadruple zeta from K on) with added diffuse functions, and with no counterpoise correction. Open shells are unrestricted, and so is a singlet where that lowers it. Each species has the spin that is lowest in ωB97M-V, which is the main method. ωB97M(2) is a double hybrid.", "CCSD(T)": "On restricted Hartree–Fock orbitals, in x2c-TZVPPall, plus MP2's change on going to x2c-QZVPPall with added diffuse functions. Hf to Hg instead have cc-pwCVTZ-PP and cc-pwCVQZ-PP, with core potentials. The valence is correlated, with any shells just under it, and the rest is frozen. It isn't extrapolated to a complete basis.", "thermal_terms": "An ideal gas at 1 bar, of rigid rotors with PBE0-D3(BJ)'s unscaled harmonic vibrations. The entropy of modes under about 100 cm⁻¹ is damped by Grimme's formula. Only one conformer counts, so entropies and free energies of floppy molecules are rough. All the methods share these terms, and the spin–orbit shift.", "charges_and_bond_orders": "Intrinsic charges and spin populations come from the DFT code's own form of intrinsic atomic orbitals, and bond orders are Wiberg–Mayer indices in similar orbitals.", "spin_orbit_coupling": "Its shift is that of self-consistent two-component PBE0, in a triple-zeta basis with spin–orbit core potentials on heavy atoms. A light degenerate radical has its first-order lowering instead, and a free F, Cl or Br atom has its hydride's shift plus that lowering (an atom's from the DFT code's built-in PBE atom)."}, "check_against_measurements": "This kind of step is unchecked, as the check had no such case. On 16 measured enthalpies of reductive elimination (of H2, CH4, SiH4 or a halogen, mostly from groups 13 and 14), ωB97M-V is off by a mean of 11 kJ/mol (3.7%), and passes the marks that were set beforehand.", "check_of_the_search": "Of 139 random reactions that were searched again, with 2.5 times the effort and other random starts, 0 of 263 species and 2 of 32 saddles came out over 4 kJ/mol lower. The largest fall in a barrier was 41 kJ/mol (13%). The reaction enthalpies moved by a mean of 0.1 kJ/mol (0.04%). That leaves out 1 whose repeat hadn't ended.", "products_less_reactants": {"enthalpy_at_298_K_kJ_per_mol": {"ωB97M-V": 218.6, "PBE0-D3(BJ)": 225.4, "r²SCAN-D4": 224.8, "ωB97M(2)": 221.4, "CCSD(T)": 231.0}, "agreement": "The 5 values agree on its sign. They span 12 kJ/mol, or 6% of ωB97M-V's.", "its_parts_kJ_per_mol": {"ωB97M-V electronic energy": 239.4, "spin–orbit shift": -0.4, "PBE0-D3(BJ) zero-point energy": -20.0, "heating to 298 K": -0.4}, "PBE0-D3(BJ)_entropy_at_298_K_J_per_mol_K": 160, "ωB97M-V_Gibbs_energy_at_1_bar_kJ_per_mol": {"298 K": 171, "500 K": 135, "700 K": 98}, "D3(BJ)_dispersion's_part_of_PBE0's_value_kJ_per_mol": 8.3}, "barrier": {"path": "One step, in the reactant's spin, in which a hydrogen moves from the ligand's β carbon to the centre, through a four-membered ring. No other mechanism was searched, and one may be faster.", "search": "It's the lowest found in 48 tries with the learned potential OrbMol-v2, refined in ωB97M-V. Only the potential's own saddle, which lies close by, was followed downhill to both sides. ", "check_against_measurements": "This reaction counts as unchecked, as the check had too few cases like it. A check on 9 measured activation energies (of β-hydride elimination from alkyls of B, Al and Ga, and of the decay of SiH4, Si2H6 and GeH4) missed its marks, as only 5 gave a saddle in PBE0. With ωB97M-V added for such saddles, 9 of the same cases give one, and ωB97M-V is off by a mean of 10 kJ/mol (6.3%), and most on Si2H6, whose saddle lies under its products. Its changes between like molecules are 83% off, and too few are clear for a verdict.", "notes": ["PBE0-D3(BJ) gave no saddle here that could be followed down to both sides, so for this barrier the structures and vibrations of the saddle and the reactants are ωB97M-V's.", "In enthalpy the saddle lies below the separate products, so parting those takes more than this barrier."], "from_the_separate_reactants_to_the_saddle_without_tunnelling": {"enthalpy_at_298_K_kJ_per_mol": {"ωB97M-V": 197.6, "PBE0-D3(BJ)": 203.6, "r²SCAN-D4": 194.6, "ωB97M(2)": 201.1, "CCSD(T)": 210.7}, "agreement": "The 5 values agree on its sign. They span 16 kJ/mol, or 8% of ωB97M-V's.", "its_parts_kJ_per_mol": {"ωB97M-V electronic energy": 215.3, "spin–orbit shift": -0.2, "ωB97M-V zero-point energy": -15.4, "heating to 298 K": -2.1}, "ωB97M-V_entropy_at_298_K_J_per_mol_K": -27, "ωB97M-V_Gibbs_energy_at_1_bar_kJ_per_mol": {"298 K": 206, "500 K": 209, "700 K": 212}, "D3(BJ)_dispersion's_part_of_PBE0's_value_kJ_per_mol": -4.8}, "saddle_in_ωB97M-V_with_PBE0's_charges_and_orders": {"imaginary_wavenumber_cm⁻¹": 108, "breaking": [{"bond": "C–H", "length_Å": 2.109, "order": 0.15}, {"bond": "Hf–O", "length_Å": 2.376, "order": 0.26}], "forming": [{"bond": "Hf–H", "length_Å": 1.907, "order": 0.61}], "moving_hydrogen's_intrinsic_charge_e": -0.36, "centre's_intrinsic_charge_e": 1.45, "atoms_Å": "Hf 0.000 0.000 0.000; C -1.036 3.391 -1.702; C -1.586 2.020 -2.050; O -1.055 1.034 -1.214; H -1.458 4.153 -2.358; H -1.280 3.647 -0.671; H 0.049 3.403 -1.808; H -2.676 2.017 -1.956; H -1.349 1.772 -3.089; C 2.090 -3.282 -0.495; C 2.103 -1.930 0.131; O 1.371 -1.618 1.073; H 2.303 -3.210 -1.559; H 1.140 -3.779 -0.322; H 2.891 -3.863 -0.028; H 0.997 -0.911 -1.347; H 2.928 -1.264 -0.160; C 3.226 1.354 2.003; C 1.874 2.015 1.804; O 1.103 1.307 0.875; H 3.096 0.334 2.364; H 3.773 1.324 1.060; H 3.823 1.907 2.729; H 2.004 3.041 1.449; H 1.339 2.066 2.757; C -2.201 -3.199 1.388; C -1.675 -1.907 1.983; O -1.350 -0.993 0.972; H -3.076 -3.004 0.769; H -1.438 -3.666 0.765; H -2.480 -3.901 2.175; H -2.433 -1.462 2.634; H -0.791 -2.113 2.595"}}, "rates": {"method": "Transition-state theory for this one path, with no tunnelling or recrossing. It's capped where the step or its reverse would outrun the collisions of hard spheres 5 Å across. It's the forward rate alone, in the high-pressure limit, so a small molecule at a reactor's pressure can be far slower, and a surface far faster. The rates aren't checked against measurements, and an error of 10 kJ/mol changes one 8-fold at 300 °C. The methods share their entropies, whose error can be tenfold too, and isn't in the spread.", "200 °C": {"log10_of_the_rate_per_s": {"ωB97M-V": -10.1, "PBE0-D3(BJ)": -10.7, "r²SCAN-D4": -9.7, "ωB97M(2)": -10.4, "CCSD(T)": -11.5}, "spread_across_methods_in_powers_of_ten": 1.8, "in_ωB97M-V": {"set_by": "the saddle", "ΔH_kJ_per_mol": 198, "log10_of_the_prefactor_of_exp(−ΔH/RT)_per_s": 11.8}}, "300 °C": {"log10_of_the_rate_per_s": {"ωB97M-V": -6.1, "PBE0-D3(BJ)": -6.6, "r²SCAN-D4": -5.8, "ωB97M(2)": -6.4, "CCSD(T)": -7.3}, "spread_across_methods_in_powers_of_ten": 1.5, "in_ωB97M-V": {"set_by": "the saddle", "ΔH_kJ_per_mol": 198, "log10_of_the_prefactor_of_exp(−ΔH/RT)_per_s": 11.9}}, "400 °C": {"log10_of_the_rate_per_s": {"ωB97M-V": -3.3, "PBE0-D3(BJ)": -3.7, "r²SCAN-D4": -3.0, "ωB97M(2)": -3.5, "CCSD(T)": -4.3}, "spread_across_methods_in_powers_of_ten": 1.2, "in_ωB97M-V": {"set_by": "the saddle", "ΔH_kJ_per_mol": 198, "log10_of_the_prefactor_of_exp(−ΔH/RT)_per_s": 12.1}}}, "species": [{"species": "Hf(OEt)4", "name": "tetraethoxohafnium", "formula": "C8H20HfO4", "spin": "singlet", "starts_relaxed": {"by the learned potential": 48, "by DFT, until clearly higher": 2}, "in_PBE0-D3(BJ)": {"bonds_to_the_centre": [{"ligand": "OEt", "count": 4, "distances_Å": {"Hf–O": 1.918}, "bond_order": 0.96, "relaxed_force_constant_N_per_m": 390, "ligand's_intrinsic_charge_e": -0.39}], "angles_degrees": {"O–Hf–O": [109, 110]}, "centre's_charge_e": {"intrinsic": 1.56, "Bader": 2.69}, "dipole_moment_D": 0.65, "highest_filled_level_eV": -7.37, "orbital_gap_eV": 7.11, "zero_point_energy_kJ_per_mol": 733.5, "entropy_at_298_K_J_per_mol_K": 653, "strongest_harmonic_infrared_bands_[cm⁻¹,km/mol]": [[521, 207], [1215, 2124], [3004, 382], [3033, 121], [3126, 269]], "atoms_Å": "Hf 0.000 0.000 0.000; C -1.592 0.809 -3.578; C -1.672 1.643 -2.317; O -0.998 1.045 -1.262; H -2.123 1.297 -4.398; H -0.552 0.665 -3.876; H -2.039 -0.174 -3.415; H -1.247 2.638 -2.501; H -2.722 1.793 -2.036; C 1.646 -3.478 -1.186; C 2.029 -2.066 -1.576; O 1.221 -1.126 -0.950; H 0.610 -3.685 -1.463; H 1.745 -3.617 -0.108; H 2.289 -4.204 -1.688; H 1.947 -1.945 -2.663; H 3.076 -1.877 -1.311; C 3.226 1.381 1.994; C 1.811 1.920 1.984; O 0.979 1.159 1.174; H 3.242 0.357 2.372; H 3.642 1.380 0.985; H 3.867 1.994 2.631; H 1.811 2.958 1.629; H 1.410 1.932 3.005; C -2.033 -3.347 0.915; C -2.047 -2.011 1.628; O -1.197 -1.097 1.020; H -2.358 -3.231 -0.121; H -1.026 -3.769 0.912; H -2.702 -4.054 1.409; H -3.066 -1.606 1.639; H -1.745 -2.145 2.674"}}, {"species": "HfH(OEt)3", "name": "triethoxohydridohafnium", "formula": "C6H16HfO3", "spin": "singlet", "starts_relaxed": {"by the learned potential": 48, "by DFT, until clearly higher": 3}, "in_PBE0-D3(BJ)": {"bonds_to_the_centre": [{"ligand": "H", "count": 1, "distances_Å": {"Hf–H": 1.854}, "bond_order": 0.82, "relaxed_force_constant_N_per_m": 163, "ligand's_intrinsic_charge_e": -0.36}, {"ligand": "OEt", "count": 3, "distances_Å": {"Hf–O": 1.905}, "bond_order": 1.03, "relaxed_force_constant_N_per_m": 408, "ligand's_intrinsic_charge_e": -0.36}], "angles_degrees": {"H–Hf–O": [106], "O–Hf–O": [112, 113]}, "centre's_charge_e": {"intrinsic": 1.43, "Bader": 2.54}, "dipole_moment_D": 3.11, "highest_filled_level_eV": -7.5, "orbital_gap_eV": 7.18, "zero_point_energy_kJ_per_mol": 567.7, "entropy_at_298_K_J_per_mol_K": 551, "strongest_harmonic_infrared_bands_[cm⁻¹,km/mol]": [[574, 294], [1205, 1263], [1256, 193], [1690, 330], [3016, 236]], "atoms_Å": "Hf 0.000 0.000 0.000; H 1.800 0.327 -0.302; C -2.428 -1.666 -2.686; C -1.135 -2.224 -2.133; O -0.516 -1.325 -1.268; H -2.244 -0.738 -3.230; H -3.134 -1.457 -1.879; H -2.892 -2.381 -3.369; H -0.445 -2.454 -2.952; H -1.327 -3.163 -1.601; C -2.629 2.445 -1.742; C -1.742 2.728 -0.550; O -0.889 1.661 -0.279; H -2.025 2.259 -2.633; H -3.251 1.566 -1.561; H -3.284 3.295 -1.942; H -2.356 2.931 0.336; H -1.138 3.622 -0.734; C -1.747 -0.242 3.550; C -0.503 -0.973 3.095; O -0.138 -0.609 1.801; H -1.587 0.837 3.530; H -2.591 -0.477 2.899; H -2.011 -0.533 4.570; H 0.331 -0.751 3.770; H -0.667 -2.056 3.132"}}, {"species": "MeCHO", "name": "acetaldehyde", "formula": "C2H4O", "smiles": "CC=O", "spin": "singlet"}], "run_times": ["search over shapes, conformers and spins, with the learned potential OrbMol-v2, 3 runs (7 to 33 atoms): 18 to 342 s each on 4 vCPUs (AMD EPYC).", "PBE0-D3(BJ) relaxations and vibrations, in the DFT code, 2 runs (26 to 33 atoms): 340 to 409 s each on 16 vCPUs (AMD EPYC).", "single points in four functionals, with PBE0's charges and bond orders, in the DFT code, 4 runs (26 to 33 atoms): 94 to 155 s each on 16 vCPUs (AMD EPYC).", "PBE0-D3(BJ) relaxations and vibrations, in the DFT code (7 atoms): 23 s on 4 vCPUs (AMD EPYC).", "single points in four functionals, with PBE0's charges and bond orders, in the DFT code (7 atoms): 18 s on 4 vCPUs (AMD EPYC).", "PBE0 single points without and with spin–orbit coupling, in the DFT code, 3 runs (33 atoms): 11 to 14 s each on 16 vCPUs (AMD EPYC).", "CCSD(T) in a triple-zeta basis, and MP2 in a quadruple-zeta one, in the DFT code, 2 runs (26 to 33 atoms): 35 to 63 s each on one H200.", "PBE0 single points without and with spin–orbit coupling, in the DFT code (26 atoms): 17 s on 8 vCPUs (AMD EPYC).", "PBE0 single points without and with spin–orbit coupling, in the DFT code (7 atoms): 4 s on 4 vCPUs (AMD EPYC).", "CCSD(T) in a triple-zeta basis, and MP2 in a quadruple-zeta one, in the DFT code (7 atoms): 10 s on 4 vCPUs (AMD EPYC).", "search for the saddle point, with the learned potential OrbMol-v2 (33 atoms): 1,050 s on 4 vCPUs (AMD EPYC).", "PBE0-D3(BJ) saddle search and vibrations, in the DFT code (33 atoms): 449 s on 16 vCPUs (AMD EPYC).", "ωB97M-V saddle search, relaxations and vibrations, in the DFT code (33 atoms): 372 s on 32 vCPUs (AMD EPYC).", "CCSD(T) in a triple-zeta basis, and MP2 in a quadruple-zeta one, in the DFT code, 2 runs (33 atoms): 75 to 81 s each on one H100."]}